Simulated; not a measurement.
{"material": "amorphous As₃₀Ge₃₀Te₂₈Se₁₂", "family": "selector and phase-change alloys", "design": {"base": "Ge", "second": "Se", "second_percent": 12, "third": "As", "third_percent": 30, "fourth": "Te", "fourth_percent": 28}, "nominal_atomic_percent": {"As": 30.0, "Ge": 30.0, "Se": 12.0, "Te": 28.0}, "method": "One cell of this glass, which learned potentials quenched from the melt and DFT then relaxed. One cell's values scatter about the glass's. The melts were cooled under a load, which was chosen to bring six trial glasses near their measured densities. So fast a quench leaves more disorder than a real glass has, and the composition may really crystallise or unmix. VASP then calculated the cells in r²SCAN+rVV10 at one k-point, without spin. A cell counts as relaxed if no force is over 0.15 eV/Å. A learned potential proposes how the ions follow a strain or a field, and directions in which it slides are pinned. That can leave one cell's modulus a fifth too high. The moduli are Voigt's averages, an upper bound. Neighbours are counted within 0.4 Å of the sum of their covalent radii but not across four-membered rings, and their means are over the atoms. The mean bond length averages each kind of bond's median. The formation energy is from the elements' crystals and molecules, whose runs had their own cutoff and k-meshes, with no correction. The electrons' responses are plain r²SCAN's. The spectrum is of independent electrons on a finer mesh, with the empty bands raised by HSE06's shift. Tauc's line is fitted where α is 100,000 to 400,000 per cm. The index is at 1550 nm, from that spectrum alone. The index leaves out the defects' absorption, below the Tauc gap or under 0.25 eV in r²SCAN. A nearly gapless cell's index can be a fifth from the others'.", "check_against_measurements": {"summary": "Against measurements on chalcogenide films and glasses, this method's mean error, and its root-mean-square error in a change, were: density 3% low and 4% (32 cases, and 1 with no value); Young's modulus 14% low and 20% (32 cases); index 7% high and 11% (18 cases); dielectric constant κ 4% high and 24% (8 cases, and 2 with no value); Tauc gap 22% low and 29% (27 cases). Over amorphous materials of all sorts, they were 1% high and 2% for 50 bond lengths, and 1% high and 13% for 53 coordination numbers. Between like materials the Tauc gap did no better than predicting no change. There were too few cases to judge dielectric constant κ. No formation energy or thermal conductivity was compared.", "properties": {"density": {"bar": "met", "least_change_taken_as_resolved": "10%"}, "Young's modulus": {"bar": "missed, with an error in a change of 20%, against a bar of 13% and 44% for predicting no change", "least_change_taken_as_resolved": "22%"}, "refractive index": {"bar": "missed, with an error in a change of 11%, against a bar of 3.5% and 22% for predicting no change", "least_change_taken_as_resolved": "13%"}, "mean bond length": {"bar": "missed, with an error in a change of 2.7% among films, against a bar of 2% and 22% for predicting no change", "least_change_taken_as_resolved": "4%"}, "mean coordination number": {"bar": "missed, with an error in a change of 13% (15% among films), against a bar of 10% and 69% for predicting no change", "least_change_taken_as_resolved": "17%"}}, "failed": {"Tauc gap, between like materials": "an error in a change of 29%, against a bar of 9% and 24% for predicting no change"}}, "atoms_in_the_cell": {"As": 30, "Ge": 30, "Se": 12, "Te": 28}, "density_g_per_cm3": 5.137, "youngs_modulus_gpa": 28.904, "mean_coordination": 2.92, "mean_bond_length_angstrom": 2.546, "formation_energy_ev_per_atom": 0.034, "static_dielectric_constant": 26.638, "refractive_index": 4.285, "tauc_gap_ev": 0.608, "bulk_modulus_gpa": 21.593, "shear_modulus_gpa": 11.318, "electronic_dielectric_constant": 15.16, "hse06_gap_between_levels_at_gamma_ev": 0.756, "failures": [], "structure_from_the_learned_potential": {"cubic_cell_side_angstrom": 14.29, "positions_angstrom": {"As": [[7.741, 6.613, 4.676], [10.428, 8.149, 6.567], [1.152, 10.008, 4.912], [14.129, 10.967, 3.121], [0.152, 8.045, 12.174], [7.995, 3.284, 4.027], [7.622, 1.402, 2.482], [7.998, 7.766, 6.843], [11.015, 6.526, 13.578], [8.812, 2.517, 6.293], [3.747, 7.111, 4.064], [13.125, 13.285, 9.789], [13.393, 12.145, 13.976], [5.964, 10.414, 8.382], [1.213, 6.253, 10.874], [12.58, 3.084, 11.272], [14.212, 3.59, 9.441], [7.31, 8.473, 3.093], [10.726, 4.34, 10.108], [0.618, 9.851, 10.453], [11.471, 4.074, 5.2], [0.944, 13.914, 10.926], [6.175, 8.09, 9.301], [10.452, 10.16, 5.112], [5.535, 0.52, 3.509], [9.856, 10.257, 0.97], [4.445, 8.47, 11.077], [9.892, 0.29, 5.903], [8.105, 10.909, 5.531], [2.852, 8.077, 7.398]], "Ge": [[13.742, 4.82, 4.385], [9.199, 8.242, 13.948], [4.593, 2.774, 8.87], [11.297, 9.802, 11.765], [5.237, 13.169, 1.63], [8.955, 13.655, 10.807], [9.626, 5.036, 12.228], [1.532, 13.833, 0.879], [1.949, 3.268, 13.787], [0.871, 4.3, 2.38], [1.575, 1.763, 9.833], [0.029, 13.167, 4.141], [9.129, 14.098, 3.63], [1.754, 6.76, 5.504], [9.722, 9.034, 3.057], [4.918, 6.701, 7.683], [10.346, 6.277, 4.906], [12.144, 7.507, 11.617], [3.214, 11.332, 4.86], [2.959, 5.705, 2.215], [0.218, 11.12, 6.904], [1.709, 9.966, 1.719], [5.431, 5.821, 5.392], [4.041, 1.905, 2.076], [2.34, 8.193, 9.842], [6.445, 2.135, 7.165], [12.284, 12.102, 11.753], [3.831, 10.387, 7.108], [8.393, 12.937, 6.933], [11.932, 1.176, 9.83]], "Se": [[3.811, 5.069, 8.983], [11.012, 13.391, 2.298], [9.534, 1.3, 9.546], [11.768, 6.421, 9.538], [3.848, 0.307, 0.151], [7.774, 12.09, 3.462], [13.077, 12.854, 6.181], [2.782, 1.57, 7.788], [1.13, 4.52, 6.087], [10.999, 7.05, 2.725], [14.1, 4.34, 0.282], [1.749, 2.086, 2.852]], "Te": [[10.448, 13.503, 12.918], [2.587, 7.471, 0.327], [12.955, 0.691, 2.84], [2.206, 11.987, 8.35], [1.64, 11.384, 13.691], [13.099, 1.995, 7.65], [7.111, 7.169, 0.771], [0.12, 0.81, 13.165], [4.917, 4.208, 1.228], [9.258, 2.879, 13.626], [4.239, 10.77, 2.45], [7.272, 12.598, 0.058], [5.944, 13.806, 7.305], [10.438, 3.327, 2.909], [8.263, 5.343, 7.718], [6.871, 2.87, 12.192], [2.52, 13.832, 4.714], [12.272, 9.68, 0.104], [6.584, 14.015, 11.956], [8.714, 9.557, 11.748], [3.675, 2.193, 11.376], [9.354, 11.736, 9.07], [13.266, 9.377, 8.416], [13.846, 7.432, 4.26], [4.908, 3.243, 5.246], [4.944, 11.022, 10.723], [7.149, 5.762, 11.884], [3.116, 5.54, 12.594]]}}, "structure_relaxed_by_dft": {"cubic_cell_side_angstrom": 14.247, "positions_angstrom": {"As": [[7.567, 6.768, 4.691], [10.379, 8.141, 6.535], [1.091, 9.93, 4.955], [14.009, 10.921, 3.189], [0.158, 7.909, 12.221], [8.042, 3.277, 3.659], [7.572, 1.331, 2.258], [7.956, 7.885, 6.867], [10.9, 6.383, 13.472], [9.002, 2.544, 5.842], [3.719, 7.068, 4.142], [13.146, 13.238, 9.766], [13.258, 12.134, 13.92], [6.004, 10.389, 8.387], [1.297, 6.163, 10.9], [12.428, 3.045, 11.182], [14.024, 3.69, 9.357], [7.231, 8.56, 3.001], [10.568, 4.24, 9.974], [0.62, 9.733, 10.507], [11.139, 3.854, 5.095], [0.889, 14.012, 11.03], [6.227, 8.055, 9.332], [10.439, 10.154, 5.037], [5.58, 0.527, 3.538], [9.873, 10.175, 0.885], [4.529, 8.484, 11.157], [10.101, 0.373, 5.563], [8.132, 11.013, 5.482], [2.843, 8.091, 7.438]], "Ge": [[13.675, 4.633, 4.396], [9.171, 8.192, 13.785], [4.468, 2.782, 8.871], [11.331, 9.713, 11.599], [5.168, 13.125, 1.689], [8.746, 13.226, 10.415], [9.452, 4.961, 12.088], [1.461, 13.83, 1.026], [1.842, 3.25, 13.91], [0.934, 4.481, 2.373], [1.401, 1.864, 9.821], [14.224, 13.113, 4.219], [9.181, 14.036, 3.385], [1.72, 6.637, 5.589], [9.68, 8.979, 3.009], [4.906, 6.687, 7.715], [10.079, 6.164, 4.977], [12.102, 7.373, 11.564], [3.134, 11.296, 4.91], [3.104, 5.711, 2.183], [0.146, 11.026, 6.96], [1.572, 9.912, 1.707], [5.38, 5.76, 5.441], [4.077, 1.946, 2.154], [2.423, 8.149, 9.899], [6.881, 2.499, 7.755], [12.184, 12.067, 11.674], [3.814, 10.398, 7.167], [8.676, 13.028, 6.836], [11.818, 1.098, 9.751]], "Se": [[3.562, 5.071, 8.799], [11.129, 13.301, 2.167], [9.472, 1.171, 9.407], [11.744, 6.274, 9.482], [3.791, 0.375, 0.24], [7.8, 12.043, 3.352], [12.915, 12.729, 6.218], [2.649, 1.491, 7.849], [1.195, 4.37, 6.065], [10.836, 6.912, 2.783], [14.061, 4.513, 0.274], [1.771, 2.2, 2.797]], "Te": [[10.284, 13.458, 12.646], [2.872, 7.506, 0.304], [12.904, 0.739, 2.934], [2.11, 11.936, 8.426], [1.573, 11.449, 13.706], [12.993, 2.04, 7.568], [7.013, 7.253, 0.631], [14.23, 0.873, 13.256], [5.122, 4.198, 1.385], [9.156, 2.814, 13.567], [4.114, 10.751, 2.488], [7.135, 12.529, 0.023], [6.354, 13.978, 7.614], [10.526, 3.386, 2.56], [8.237, 5.436, 7.735], [6.669, 2.666, 12.315], [2.452, 13.802, 4.768], [12.3, 9.591, 0.108], [6.368, 14.019, 12.104], [8.746, 9.566, 11.586], [3.478, 2.357, 11.386], [10.144, 11.637, 8.493], [13.278, 9.149, 8.466], [13.721, 7.327, 4.46], [5.287, 3.16, 5.498], [4.938, 11.038, 10.684], [7.01, 5.757, 11.835], [3.22, 5.436, 12.613]]}}, "run_times": ["melt and quench on a learned NEP in LAMMPS, and an anneal on PET-MAD-S 1.6, 6 runs (100 atoms): 1,067 to 1,243 s each on 4 vCPUs (AMD EPYC).", "r²SCAN+rVV10 relaxation in VASP, 6 runs (100 atoms): 319 to 1,003 s each on 16 vCPUs (AMD EPYC, Intel Xeon).", "r²SCAN response to a field in VASP, 3 runs (100 atoms): 2,189 to 2,812 s each on 16 vCPUs (AMD EPYC, Intel Xeon).", "r²SCAN+rVV10 force constants in VASP, 3 runs (100 atoms): 358 to 694 s each on 16 vCPUs (AMD EPYC, Intel Xeon).", "r²SCAN+rVV10 elastic constants in VASP, 6 runs (100 atoms): 733 to 1,293 s each on 16 vCPUs (AMD EPYC, Intel Xeon).", "HSE06 levels in VASP, 4 runs (100 atoms): 156 to 393 s each on 16 vCPUs (AMD EPYC, Intel Xeon).", "r²SCAN optical spectrum in VASP, 4 runs (100 atoms): 437 to 631 s each on 16 vCPUs (AMD EPYC, Intel Xeon).", "r²SCAN response to a field in VASP, with no result: 73 s on 16 vCPUs (Intel Xeon)."]}